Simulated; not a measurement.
{"formula": "Fr2KLaBr6", "space_group": "Fm-3m", "property": "refractive index and optical absorption", "method": {"name": "r²SCAN+rVV10 by independent particles, moved to HSE06's gap, without excitons, local fields, phonons or spin–orbit coupling", "program": "dft", "known_error": "In our tests on 54 crystals with direct gaps over 1.2 eV, it missed the refractive index measured below the gap by 3% on average, while Abbe numbers were about a quarter too high, and absorption near the edge was often only half the measured."}, "notes": ["r²SCAN+rVV10 misplaces the f levels of La, so the transitions from or to them are unreliable.", "The onsets rest on HSE06's gap, which is too narrow in such halides, and leave out excitons, which lower a real edge and so take back part of that error. In our tests on five, that gap lay from 1.5 eV under the measured edge of absorption to 0.3 above it.", "The remaining notes are on the crystal's structure and ground state.", "Nearly all the compounds of Fr from which the hull is built are copies of like elements' compounds, so a missing competing phase is likelier than usual.", "The gap of a halide in r²SCAN+rVV10 is typically 25 to 35% too narrow, by our tests.", "With spin–orbit coupling a gap in r²SCAN+rVV10 is usually too narrow, so it needn't be nearer the real one than the gap without."], "caution": "Some of these results are doubtful; see the notes after them.", "structure": {"cell": {"a": 11.933}, "sites": [["Fr", "8c", 0.25, 0.25, 0.25], ["K", "4a", 0, 0, 0], ["La", "4b", 0.5, 0.5, 0.5], ["Br", "24e", 0.2568, 0, 0]], "relaxed_in": "r²SCAN+rVV10", "starting_structure": "a guess, made by putting other elements into another crystal's structure, with its cell estimated from like compounds, by learned potentials and a fit to DFT's volumes"}, "values": {"refractive_index_at_long_wavelengths": 1.72, "electronic_permittivity": 2.94, "refractive_index_at_589_nm": 1.75, "abbe_number": 31, "onset_of_direct_absorption_at_1_per_μm_eV": 5.39, "onset_above_band_gap_eV": 0.09, "onset_of_direct_absorption_at_10_per_μm_eV": 5.5, "direct_absorption_at_589_nm_per_μm": 0, "efficiency_of_an_ideal_solar_cell_0.5_μm_thick_by_direct_absorption_percent": 0.0}, "ground_state": {"method": "r²SCAN+rVV10", "program": "dft", "energy_above_hull_meV_per_atom": 38, "magnetic_order": "none"}, "notes_on_the_results": {"notes": ["Every transition is moved up by 0.57 eV, which makes the least direct gap 5.30 eV, as in HSE06. That is also its band gap.", "The transition across r²SCAN+rVV10's least direct gap, at Γ, is forbidden or nearly so: its Kane energy 2|p|²/m is under 0.01 eV. The first transition at that point whose mean Kane energy is 1 eV or more lies 0.21 eV higher.", "Up to 12 eV, the mean ε₂, smoothed by 0.1 eV, has 5 peaks, of which the lowest in energy and the most prominent are 4.3 at 6.2 eV, 3.7 at 8.0 eV, 5.0 at 8.5 eV and 4.1 at 9.1 eV.", "Spin–orbit coupling, which is left out, narrows the least direct gap by 0.11 eV, and may move the onsets by as much."]}, "run_times": {"this_property": ["HSE06 single point with band energies (10 atoms, 16 k-points, bands at 2 k-points): 14 s on 16 vCPUs (Intel Xeon).", "r²SCAN+rVV10 single point with independent-particle optics, 2 runs (10 atoms, 4×4×4 k-mesh): 50 s (1 k-point for the optics, 49 empty bands) and 5.8 min (83 empty bands, k·p interpolation between the k-points) on 4 vCPUs (Intel Xeon).", "Together these used 30 vCPU-minutes."]}}